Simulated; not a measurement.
{"formula": "Li2MgHfSe4", "space_group": "P2/m", "property": "spin–orbit splittings at the band edges", "method": {"name": "r²SCAN with spin–orbit coupling", "program": "dft", "known_error": "In our tests on 11 semiconductors with no atom heavier than tellurium, r²SCAN's split-off energies were typically 5% under the measured ones (in Carrier and Wei, arXiv:cond-mat/0403409), while its gaps are usually too narrow, and its spin splittings have had only one test against measurement (Sakano et al., arXiv:1205.3005)."}, "notes": ["The bands, and so the gap, were made self-consistent with spin–orbit coupling, with no atom moved.", "The crystal has an inversion, which with time reversal keeps every level twofold, so no band's spins are split.", "The remaining notes are on the crystal's structure and ground state.", "The gap in r²SCAN is typically 20 to 30% too narrow, by our tests.", "With spin–orbit coupling a gap in r²SCAN is usually too narrow, so it needn't be nearer the real one than the gap without."], "structure": {"cell": {"a": 6.672, "b": 3.85, "c": 6.752, "beta": 108.84}, "sites": [["Li", "1a", 0, 0, 0], ["Li", "1e", 0.5, 0.5, 0], ["Mg", "1f", 0, 0.5, 0.5], ["Hf", "1g", 0.5, 0, 0.5], ["Se", "2m", 0.2508, 0, 0.7374], ["Se", "2n", 0.2601, 0.5, 0.2575]], "relaxed_in": "r²SCAN", "starting_structure": "a calculated one from the Alexandria database"}, "values": {"r²SCAN_gap_without_the_coupling_eV": 1.11, "r²SCAN_gap_with_the_coupling_eV": 0.98, "valence_top_at": "Γ", "conduction_bottom_at": "Γ", "valence_split_off_energy_eV": 0.44, "valence_spin_splitting_meV": 0, "valence_spin_splitting_coefficient_α_eV_Å": 0, "conduction_spin_splitting_meV": 0, "conduction_spin_splitting_coefficient_α_eV_Å": 0}, "ground_state": {"method": "r²SCAN", "program": "dft", "energy_above_hull_meV_per_atom": 17, "magnetic_order": "none"}, "notes_on_the_results": {"notes": ["Without the coupling, the valence edge at Γ has three levels within 140 meV. With it, the second pair of levels there lies 87 meV lower than the first, and the third 500 meV lower. That fits one threefold level which the crystal field has split, with a split-off energy of 443 meV, though the levels' orbitals weren't examined.", "Without the coupling, the conduction edge isn't a threefold level that lies clear of the other bands, so it gets no split-off energy."]}, "run_times": {"this_property": ["r²SCAN+SOC single point with band energies (8 atoms, 54 k-points, with a search for the band edges over many further k-points): 6 s on 16 vCPUs (AMD EPYC)."]}}